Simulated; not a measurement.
{"series": "F in place of the X (X is the site's own atom), at the dangling bond that H129 leaves in a stack of SiO₂ on Si(110), and in stacks of the same bonding, by the channel's share of Ge", "what_changes": "the channel's share of Ge", "about": "These values are gathered from the members' own records, and the series may have further members that aren't given here. A pair of members is compared in the methods that have both. The methods disagree on it if two put it in opposite orders, each by more than any stated margin, and it's otherwise too close to tell if one is within that margin. Signs are counted likewise. A percentage is null where the mean size is within the margin. Agreement between methods doesn't show that they're right.", "quantities": [{"quantity": "the energy that passivation takes up, in eV, with atoms exchanged with their elements and the Fermi level at mid-gap in the material that each member names", "methods_and_checks": [{"for": ["0%: a dangling bond on O, backed by one Si, with Si"], "about": "Plane-wave PAW DFT, with waves that fade out about a cutoff of 510 eV and end at 561, the one k-point (¼, ¼, ¼) and 0.01 eV of Gaussian smearing. The meta-GGA r²SCAN and the screened hybrid HSE06 each relaxed all the atoms, at a fixed lattice. The learned potential PET-MAD proposed the forms. Each defect is in its lowest held charge, and a group such as OH is whole unless a note says otherwise. A layer's band edges are calculated apart, in the same functional on a k-mesh, and lined up by the potential at its inner atoms. They are the bulk material's, and lack a thin layer's confinement, though a monolayer's are those of the lone sheet. A crystal's have r²SCAN's shift from spin–orbit coupling, which nothing else has, and a glass's lie in the tails of its bands. Against 10 measured activation energies of H₂'s reaction with dangling bonds and of the H's loss, with zero-point terms, HSE06 was 0.35 eV off on average (16% of their size). That missed our marks, but beat predicting no change between like cases. The others' mean misses were: HISS 0.36 eV (17%), r²SCAN 0.39 eV (18%). At the Si and Ge of a channel, its barriers counted from H₂ in the gas were on average 0.33 eV too low (21%), and its energies to free an H atom 0.48 eV too high (18%). Some of the measured barriers count from H₂ dissolved in the oxide, which could move that first error by 0.1 eV (6%) either way. Those are all in Si, SiGe, SiC or SiO₂, and no other material's, passivant's or step's energy was checked. r²SCAN's anharmonic X–H stretches were on average 2.6% from 12 measured ones, some of them on free surfaces. That failed our check, as it did no better between like cases than predicting no change. Against 10 measured levels of dangling bonds at Si and SiC under SiO₂, HSE06 was 0.58 eV off on average (28% of the gap). That failed our check, as it did no better between like cases than predicting no change. On Si its +1/0 levels were on average 0.31 eV too low (28%), and its 0/−1 levels 0.13 eV too high (12%). On SiC those of a C adatom over a second-layer C, which may not be the measured centre, were 2.01 eV too high (62%). Against 46 measured levels of main-group defects in bulk crystals, placed in the middle of such stacks' channels, HSE06 gave a value for 43, and was 0.13 eV off on average (7% of the gap). That missed our marks, but beat predicting no change between like cases. Against 24 measured levels of transition metals placed likewise, HSE06 was 0.18 eV off on average (13% of the gap). That passed our check. Against 9 measured levels in insulators, which are less surely assigned, HSE06 gave a value for 7, and was 0.54 eV off on average (8% of the insulator's calculated gap), mostly too low. That missed our marks, but beat predicting no change between like cases. Against 36 measured valence offsets at insulators, HSE06 was 0.73 eV off on average (36% of their size), mostly too low. That missed our marks, but beat predicting no change between like cases. HSE06's isotropic hyperfine couplings were a median of 22% from 9 measured ones. That missed our marks, but beat predicting no change between like cases. For SiO₂ on Si(110), the HSE06 barrier for holes from Si into amorphous SiO₂, as a mean over its interfaces, is 0.91 eV (20%) under the median of 4 laboratories' measurements. For SiO₂ on Si(110), the HSE06 barrier for electrons from the valence edge of Si into amorphous SiO₂, as a mean over its interfaces, is 0.33 eV (8%) under the median of 2 laboratories' measurements."}, {"for": ["25%: a dangling bond on O, backed by one Si, with Si₀.₇₅Ge₀.₂₅"], "about": "Plane-wave PAW DFT, with waves that fade out about a cutoff of 510 eV and end at 561, the one k-point (¼, ¼, ¼) and 0.01 eV of Gaussian smearing. The meta-GGA r²SCAN and the screened hybrid HSE06 each relaxed all the atoms, at a fixed lattice. The learned potential PET-MAD proposed the forms. Each defect is in its lowest held charge, and a group such as OH is whole unless a note says otherwise. A layer's band edges are calculated apart, in the same functional on a k-mesh, and lined up by the potential at its inner atoms. They are the bulk material's, and lack a thin layer's confinement, though a monolayer's are those of the lone sheet. A crystal's have r²SCAN's shift from spin–orbit coupling, which nothing else has, and a glass's lie in the tails of its bands. Against 10 measured activation energies of H₂'s reaction with dangling bonds and of the H's loss, with zero-point terms, HSE06 was 0.35 eV off on average (16% of their size). That missed our marks, but beat predicting no change between like cases. The others' mean misses were: HISS 0.36 eV (17%), r²SCAN 0.39 eV (18%). At the Si and Ge of a channel, its barriers counted from H₂ in the gas were on average 0.33 eV too low (21%), and its energies to free an H atom 0.48 eV too high (18%). Some of the measured barriers count from H₂ dissolved in the oxide, which could move that first error by 0.1 eV (6%) either way. Those are all in Si, SiGe, SiC or SiO₂, and no other material's, passivant's or step's energy was checked. r²SCAN's anharmonic X–H stretches were on average 2.6% from 12 measured ones, some of them on free surfaces. That failed our check, as it did no better between like cases than predicting no change. Against 10 measured levels of dangling bonds at Si and SiC under SiO₂, HSE06 was 0.58 eV off on average (28% of the gap). That failed our check, as it did no better between like cases than predicting no change. On Si its +1/0 levels were on average 0.31 eV too low (28%), and its 0/−1 levels 0.13 eV too high (12%). On SiC those of a C adatom over a second-layer C, which may not be the measured centre, were 2.01 eV too high (62%). Against 46 measured levels of main-group defects in bulk crystals, placed in the middle of such stacks' channels, HSE06 gave a value for 43, and was 0.13 eV off on average (7% of the gap). That missed our marks, but beat predicting no change between like cases. Against 24 measured levels of transition metals placed likewise, HSE06 was 0.18 eV off on average (13% of the gap). That passed our check. Against 9 measured levels in insulators, which are less surely assigned, HSE06 gave a value for 7, and was 0.54 eV off on average (8% of the insulator's calculated gap), mostly too low. That missed our marks, but beat predicting no change between like cases. Against 36 measured valence offsets at insulators, HSE06 was 0.73 eV off on average (36% of their size), mostly too low. That missed our marks, but beat predicting no change between like cases. HSE06's isotropic hyperfine couplings were a median of 22% from 9 measured ones. That missed our marks, but beat predicting no change between like cases."}], "members": [{"member": "0%: a dangling bond on O, backed by one Si, with Si", "note": "At mid-gap HSE06 has the charge −1 when bare, and 0 with the passivant.", "HSE06": -2.91, "HISS": -3.07, "r²SCAN": -2.75}, {"member": "25%: a dangling bond on O, backed by one Si, with Si₀.₇₅Ge₀.₂₅", "note": "At mid-gap HSE06 has the charge −1 when bare, and 0 with the passivant.", "HSE06": -2.74, "HISS": -2.89, "r²SCAN": -2.59}], "agreement": {"margin": 0.05, "all methods": {"on_each_member's_sign": {"agree": 2, "disagree": 0}, "on_each_pair's_order": {"agree": 1, "disagree": 0}}, "HISS against HSE06": {"on_each_member's_sign": {"agree": 2, "disagree": 0}, "on_each_pair's_order": {"agree": 1, "disagree": 0}, "mean_difference": -0.155, "mean_absolute_difference_as_percent_of_the_mean_size": 5.5, "mean_absolute_difference_in_changes_between_members_as_percent_of_their_mean_size": 5.9}, "r²SCAN against HSE06": {"on_each_member's_sign": {"agree": 2, "disagree": 0}, "on_each_pair's_order": {"agree": 1, "disagree": 0}, "mean_difference": 0.155, "mean_absolute_difference_as_percent_of_the_mean_size": 5.5, "mean_absolute_difference_in_changes_between_members_as_percent_of_their_mean_size": 5.9}}}]}